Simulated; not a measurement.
{"formula": "ScNi4Ga2", "space_group": "Fmmm", "property": "orbital make-up of the electronic states", "method": {"name": "r²SCAN, with Löwdin's projections of the states", "program": "our DFT code", "known_error": "In our tests on 61 crystals, our DFT code and VASP agreed within 0.05 eV on a centre and 1 point on a share nine times in ten, but another choice of orbitals often changes a share by 10 to 60% of itself, and typically moves a centre by 0.1 eV, or by 0.3 for an early metal's d and 0.7 for a metal's p."}, "notes": ["Our DFT code projects the states on free atoms' orbitals, made orthogonal by Löwdin's method, and our own script averages over energy, so counts and shares are approximate.", "A shell's centre is the mean energy of the middle 80% of its filled states, over all its element's atoms, and its marks are the means around their 10% and 90% points. Its count includes its share of the bonds, so a formally empty shell has one too.", "Energies are from the Fermi level, and states are counted down to −12 eV, or −17 for Sc 3d, Ga 4s and Ga 4p. A shell may have gaps between its marks, so its centre is a mean and needn't be a level. Weight in a distant band can pull a mark far out, and the centre too.", "Densities of states are of both spins, and are converged to about 5%, except beside narrow peaks and in dips. Those at the Fermi level are averaged over about 0.1 eV, so beside a steep edge they take in its tail.", "The rest of the states lies in shells that aren't named, such as most elements' outer s, or in no orbital, as between the atoms. Most metals' empty p shells aren't projected on, so their neighbours' counts and shares take in part of that weight.", "The d shell of Sc is wide enough to take in part of the neighbours' states, so its weight in the filled states and at the Fermi level can be too high."], "structure": {"cell": {"a": 4.874, "b": 8.215, "c": 9.035}, "sites": [["Sc", "4a", 0, 0, 0], ["Ni", "8f", 0.25, 0.25, 0.25], ["Ni", "8h", 0, 0.3025, 0], ["Ga", "8i", 0, 0, 0.3154]], "relaxed_in": "r²SCAN", "starting_structure": "a calculated one from the Alexandria database"}, "values": {"filled_shells": {"Sc 3d": {"electrons_per_atom": 2.0, "centre_eV": -2.32, "lower_mark_eV": -5.7, "upper_mark_eV": -0.4}, "Ni 3d": {"electrons_per_atom": 8.9, "centre_eV": -1.92, "lower_mark_eV": -3.4, "upper_mark_eV": -0.7}, "Ga 4s": {"electrons_per_atom": 1.2, "centre_eV": -7.33, "lower_mark_eV": -9.8, "upper_mark_eV": -2.6}, "Ga 4p": {"electrons_per_atom": 2.5, "centre_eV": -3.85, "lower_mark_eV": -7.5, "upper_mark_eV": -0.9}}, "states_at_the_fermi_level_per_eV_per_atom": 0.76, "mean_states_per_eV_per_atom_in_ranges_from_the_fermi_level": {"−1.5 to 0 eV": 1.41, "−0.3 to 0 eV": 0.72, "0 to 0.3 eV": 0.68, "0 to 1.5 eV": 0.49}, "shares_at_the_fermi_level_percent": {"Ni 3d": 63, "Ga 4p": 15, "Sc 3d": 12, "Ga 4s": 2, "the rest": 8}, "states_at_the_fermi_level_per_eV_per_atom_of_its_element": {"Sc 3d": 0.63, "Ni 3d": 0.83, "Ga 4s": 0.049, "Ga 4p": 0.4}}, "ground_state": {"method": "r²SCAN", "program": "our DFT code", "energy_above_hull_meV_per_atom": 95, "magnetic_order": "none"}, "notes_on_the_results": {"notes": ["Within 1.5 eV of the Fermi level the density of states, per eV and atom and averaged over about 0.1 eV, is highest (2.54) at −1.20 eV. Within 1.5 eV of the Fermi level it is lowest (0.38) at +1.00 eV."]}, "run_times": {"this_property": ["Our DFT code, r²SCAN single point with density of states (7 atoms, 9×9×9 k-mesh, 17×17×17 k-mesh for the density of states): 46 s on 16 vCPUs (Intel Xeon)."]}}